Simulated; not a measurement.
{"formula": "SrRh2Zn2", "space_group": "I4/mmm", "property": "electric field gradients and quadrupole couplings", "method": {"name": "r²SCAN", "program": "dft", "known_error": "In our tests on 74 crystals, 83 quadrupole couplings of various elements lay typically 10% from the measured ones, and within 25% four times in five, though small ones can be far off."}, "notes": ["The gradients are for atoms at rest. Vzz is the tensor's principal value of largest size. A coupling is the size of eQVzz/h, for the isotope's tabulated quadrupole moment Q (Stone, IAEA, INDC(NDS)-0833, 2021). A site's number counts its element's sites in the structure's order."], "caution": "Some of these results are doubtful; see the notes after them.", "values": {"sites": {"Sr": {"Vzz_1e21_V_per_m2": 1.54, "asymmetry": 0.0, "isotope": "87Sr", "quadrupole_coupling_size_MHz": 11.3, "highest_NQR_line_MHz": 1.89}, "Rh1": {"Vzz_1e21_V_per_m2": 4.77, "asymmetry": 0.0}, "Rh2": {"Vzz_1e21_V_per_m2": -4.25, "asymmetry": 0.0}, "Zn1": {"Vzz_1e21_V_per_m2": 8.6, "asymmetry": 0.86, "Vzz_axis": "at right angles to c", "isotope": "67Zn", "quadrupole_coupling_size_MHz": 25.4, "highest_NQR_line_MHz": 6.86}, "Zn2": {"Vzz_1e21_V_per_m2": -0.24, "asymmetry": 0.0, "Vzz_axis": "along c (towards a neighbouring Rh)", "isotope": "67Zn", "quadrupole_coupling_size_MHz": 0.693, "highest_NQR_line_MHz": 0.208}}}, "structure": {"cell": {"a": 4.266, "c": 20.759}, "sites": [["Sr", "4e", 0, 0, 0.1314], ["Rh", "4d", 0, 0.5, 0.25], ["Rh", "4e", 0, 0, 0.4341], ["Zn", "4c", 0, 0.5, 0], ["Zn", "4e", 0, 0, 0.3124]], "relaxed_in": "r²SCAN", "starting_structure": "a calculated one from the Alexandria database"}, "ground_state": {"method": "r²SCAN", "program": "dft", "energy_above_hull_meV_per_atom": 70, "magnetic_order": "none"}, "notes_on_the_results": {"notes": ["At Zn2, a coarser mesh of k-points changes the gradient by 12%.", "At Sr, Rh1 and Rh2, a coarser mesh of k-points may change the gradient by up to a quarter, or by 0.04 × 10²¹ V/m² where it is small.", "Where the asymmetry is near 1, Vzz's sign and axis say little."]}, "run_times": {"this_property": ["r²SCAN single point with electric field gradients, 2 runs (10 atoms): 21 s (1,125 k-points) and 38 s (2,304 k-points) on 16 vCPUs (Intel Xeon)."]}}